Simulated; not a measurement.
{"formula": "Sr6Au2In", "space_group": "Immm", "property": "electric field gradients and quadrupole couplings", "method": {"name": "r²SCAN", "program": "dft", "known_error": "In our tests on 74 crystals, 83 quadrupole couplings of various elements lay typically 10% from the measured ones, and within 25% four times in five, though small ones can be far off."}, "notes": ["The gradients are for atoms at rest. Vzz is the tensor's principal value of largest size. A coupling is the size of eQVzz/h, for the isotope's tabulated quadrupole moment Q (Stone, IAEA, INDC(NDS)-0833, 2021). A site's number counts its element's sites in the structure's order. The gradients are calculated with harder PAW data than usual, which can change the gradients at elements other than Au by about a tenth.", "Spin–orbit coupling is left out, which can move the gradients at and beside Au and In. In our tests it moved some heavy elements' by next to nothing, and Bi's in Bi₂Se₃ by over half."], "caution": "Some of these results are doubtful; see the notes after them.", "structure": {"cell": {"a": 10.337, "b": 11.069, "c": 11.677}, "sites": [["Sr", "8l", 0, 0.3132, 0.2434], ["Sr", "8m", 0.1869, 0, 0.1607], ["Sr", "8n", 0.2848, 0.3243, 0], ["Au", "4g", 0, 0.1793, 0], ["Au", "4i", 0, 0, 0.3737], ["In", "2b", 0, 0.5, 0.5], ["In", "2d", 0.5, 0, 0.5]], "relaxed_in": "r²SCAN", "starting_structure": "a calculated one from the Alexandria database"}, "values": {"sites": {"Sr1": {"Vzz_1e21_V_per_m2": 4.12, "asymmetry": 0.88, "isotope": "87Sr", "quadrupole_coupling_size_MHz": 30.4, "highest_NQR_line_MHz": 4.74}, "Sr2": {"Vzz_1e21_V_per_m2": -2.64, "asymmetry": 0.83, "isotope": "87Sr", "quadrupole_coupling_size_MHz": 19.5, "highest_NQR_line_MHz": 3.06}, "Sr3": {"Vzz_1e21_V_per_m2": -2.9, "asymmetry": 0.55, "isotope": "87Sr", "quadrupole_coupling_size_MHz": 21.4, "highest_NQR_line_MHz": 3.48}, "In1": {"Vzz_1e21_V_per_m2": -6.83, "asymmetry": 0.66, "isotope": "115In", "quadrupole_coupling_size_MHz": 127, "highest_NQR_line_MHz": 20.5}, "In2": {"Vzz_1e21_V_per_m2": 9.78, "asymmetry": 0.12, "isotope": "115In", "quadrupole_coupling_size_MHz": 183, "highest_NQR_line_MHz": 30.4}}}, "ground_state": {"method": "r²SCAN", "program": "dft", "energy_above_hull_meV_per_atom": 31, "magnetic_order": "none"}, "notes_on_the_results": {"notes": ["By Löwdin's projections, Au1's d orbitals hold 9.69 electrons, and dxy + dx²−y² − (dxz + dyz)/2 − dz² is −0.01, with z along the axis of Vzz; Au2's d orbitals hold 9.70 electrons, and dxy + dx²−y² − (dxz + dyz)/2 − dz² is 0.00, with z along the axis of Vzz. These counts move charge from anions to cations, so they compare only between sites with like neighbours, and to about 0.03 electron. A positive imbalance makes Vzz more positive, but uneven p orbitals, which aren't counted, often outweigh it.", "At Sr1, Sr2, Sr3, In1 and In2, a coarser mesh of k-points may change the gradient by up to a quarter, or by 0.04 × 10²¹ V/m² where it is small.", "Where the asymmetry is near 1, Vzz's sign and axis say little."]}, "run_times": {"this_property": ["r²SCAN single point with electric field gradients, 2 runs (18 atoms, 800 eV cutoff): 42 s (144 k-points) and 75 s (288 k-points) on 16 vCPUs (AMD EPYC).", "r²SCAN single point (18 atoms, 144 k-points): 30 s on 16 vCPUs (AMD EPYC).", "Together these used 39 vCPU-minutes."]}}